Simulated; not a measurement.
{"formula": "CoPd3Cu2", "space_group": "P4/mmm", "property": "altermagnetism and spin splitting", "method": {"name": "r²SCAN", "program": "dft", "known_error": "Its classing of a given order agreed with a second analysis for all 137 antiferromagnets in our tests, so it is as sure as the calculated order and structure."}, "notes": ["The remaining notes are on the crystal's structure and ground state.", "r²SCAN puts the magnetic metals Cr, Fe and Co too low in energy beside many of their compounds, so one that has been made can seem unstable, most of all where that element is among its competing phases.", "r²SCAN can give a metal moments that are too large, or that the real one lacks, and can choose the wrong order."], "caution": "The crystal's structure or ground state is in some doubt; see the notes after the results.", "structure": {"cell": {"a": 2.809, "c": 10.117}, "sites": [["Co", "1a", 0, 0, 0], ["Pd", "1d", 0.5, 0.5, 0.5], ["Pd", "2h", 0.5, 0.5, 0.1662], ["Cu", "2g", 0, 0, 0.3354]], "relaxed_in": "r²SCAN", "starting_structure": "a calculated one from the Alexandria database"}, "values": {"is_altermagnet": false, "largest_spin_moment_within_a_sphere_μB": 2.3}, "ground_state": {"method": "r²SCAN", "program": "dft", "energy_above_hull_meV_per_atom": 29, "magnetic_order": "antiferromagnetic", "kind_of_order_is_decided_in_this_method": false}, "notes_on_the_results": {"notes": ["In the calculated order, spins are parallel out to 8.88 Å, and opposed in 1/5 of the Co–Co pairs at 10.13 Å and in all at 10.50 Å. The real crystal's pattern can be another.", "It isn't an altermagnet, since a translation takes one spin's atoms to the other's, which makes the two spins' bands the same at every k-point. None of the orders that were searched is one.", "The remaining notes are on the crystal's structure and ground state.", "The magnetic order is undecided, since the lowest states are too close to rank with confidence.", "The search for the ground state has two passes, and its times and messages cover both. That descent is used where it ends clearly lower. The competing phases had no such descent, so a magnetic one may have a lower state too, which would raise the crystal against it.", "The filling of the orbitals can lower the symmetry, and so split sites and k-points that would be equivalent. The space group, polarity and names of k-points here are those of the structure with any slight distortion averaged out."]}}